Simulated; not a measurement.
{"formula": "Mn2RuRh", "space_group": "P4/mmm", "property": "Mössbauer parameters", "of": {"nucleus": "99Ru"}, "method": {"name": "r²SCAN", "program": "dft", "known_error": "In our tests its isomer shifts missed 11 measured ones by 0.06 mm/s on average, of a range of 1.9."}, "notes": ["The parameters are for atoms at rest. Velocities are for the γ ray of 89.4 keV. The coupling is eQVzz, for the excited level's tabulated quadrupole moment Q of +231 mb (Stone, IAEA, INDC(NDS)-0833, 2021).", "The hyperfine field rests on the calculated magnetic order, leaves out its orbital and dipolar parts, which can be as large, and isn't given as a value. In our tests on two oxides, with parallel spins, it was 0.9 and 2.9 times the measured one.", "The isomer shift is against Ru metal, from the density at the nucleus by a straight line that is fitted to the measured shifts of 11 sites. Four of those are complex ions, which we calculated in salts of our own choice. We haven't compared this nucleus's calculated couplings with measured ones.", "The gradients are those of the magnetic state, whose order, uneven filling of the orbitals or slight distortion can give a site a gradient or an asymmetry that the structure's symmetry forbids.", "The remaining notes are on the crystal's structure and ground state.", "r²SCAN can give a metal moments that are too large, or that the real one lacks, and can choose the wrong order.", "r²SCAN's large moments on Mn made several metals' volumes over 5% too large in our tests."], "values": {"sites": {"Ru": {"isomer_shift_mm_per_s": -0.12, "quadrupole_coupling_mm_per_s": 0.02, "Vzz_1e21_V_per_m2": 0.24, "asymmetry": 0, "Vzz_axis": "along c", "contact_hyperfine_field_T": null}}}, "structure": {"cell": {"a": 3.013, "c": 6.009}, "sites": [["Mn", "2g", 0, 0, 0.2495], ["Ru", "1c", 0.5, 0.5, 0], ["Rh", "1d", 0.5, 0.5, 0.5]], "relaxed_in": "r²SCAN", "starting_structure": "a calculated one from the Alexandria database"}, "ground_state": {"method": "r²SCAN", "program": "dft", "energy_above_hull_meV_per_atom": 27, "magnetic_order": "ferromagnetic"}, "notes_on_the_results": {"notes": ["At Ru the calculation gives a contact hyperfine field of −42.1 T, counted as positive along the crystal's net spin moment.", "By Löwdin's projections, Ru's d orbitals hold 7.45 electrons, and dxy + dx²−y² − (dxz + dyz)/2 − dz² is −0.03, with z along the axis of Vzz. These counts move charge from anions to cations, so they compare only between sites with like neighbours, and to about 0.03 electron. A positive imbalance makes Vzz more positive, but uneven p orbitals, which aren't counted, often outweigh it."]}, "run_times": {"this_property": ["r²SCAN single point with electric field gradients, 2 runs (4 atoms, spin-polarised): 33 s (7,056 k-points) and 86 s (17,576 k-points) on 16 vCPUs (AMD EPYC).", "r²SCAN single point (4 atoms, 3,872 k-points, spin-polarised): 55 s on 4 vCPUs (AMD EPYC).", "Together these used 35 vCPU-minutes."]}}